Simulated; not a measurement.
{"formula": "Ba2Zn2Bi2O", "space_group": "P6_3/mmc", "property": "orbital make-up of the electronic states", "method": {"name": "r²SCAN+rVV10, with Löwdin's projections of the states", "program": "our DFT code", "known_error": "In our tests on 61 crystals, our DFT code and VASP agreed within 0.05 eV on a centre and 1 point on a share nine times in ten, but another choice of orbitals often changes a share by 10 to 60% of itself, and typically moves a centre by 0.1 eV, or by 0.3 for an early metal's d and 0.7 for a metal's p."}, "notes": ["Our DFT code projects the states on free atoms' orbitals, made orthogonal by Löwdin's method, and our own script averages over energy, so counts and shares are approximate.", "A shell's centre is the mean energy of the middle 80% of its filled states, over all its element's atoms, and its marks are the means around their 10% and 90% points. Its count includes its share of the bonds, so a formally empty shell has one too.", "What a shell has below the lowest energy that is counted, as in the 2s bands of N, O and F, is left out, so its count can be short.", "In our tests against measurement (in arXiv:1505.05245 and arXiv:2007.11150), r²SCAN put the d states of Zn and Cd 1.6 to 3.2 eV too high.", "Energies are from the valence-band top, and states are counted down to −12 eV, or −17 for Ba 5p, Zn 3d and Bi 6s. A shell may have gaps between its marks, so its centre is a mean and needn't be a level. Weight in a distant band can pull a mark far out, and the centre too.", "The shares of the highest filled and the lowest empty state are means over any states that are degenerate with them. Those within 0.3 eV can differ, since a flatter band nearby can outweigh that state.", "The empty d shell of Ba is projected on for the shares, and not for the counts.", "The d shell of Ba is wide enough to take in part of the neighbours' states, so its weight in the filled states can be too high.", "These states are calculated without spin–orbit coupling, which would split Ba 5p and Bi 6p, and could mix or swap the make-up of the band edges.", "The remaining notes are on the crystal's structure and ground state.", "Without spin–orbit coupling, the gap in r²SCAN+rVV10 of a compound of Pb, Bi or Po can be far wider than the real one, as it is in PbTe and Bi₂Te₃."], "caution": "Some of these results are doubtful; see the notes after them.", "structure": {"cell": {"a": 4.666, "c": 20.284}, "sites": [["Ba", "2a", 0, 0, 0], ["Ba", "2b", 0, 0, 0.25], ["Zn", "4f", "1/3", "2/3", 0.1515], ["Bi", "4f", "1/3", "2/3", 0.6126], ["O", "2c", "1/3", "2/3", 0.25]], "relaxed_in": "r²SCAN+rVV10", "starting_structure": "a guess, made by putting other elements into another crystal's structure, and relaxing or resizing it with learned potentials"}, "values": {"filled_shells": {"Ba 5p": {"electrons_per_atom": 5.9, "centre_eV": -13.52, "lower_mark_eV": -14.1, "upper_mark_eV": -12.5}, "Zn 3d": {"electrons_per_atom": 10.0, "centre_eV": -7.34, "lower_mark_eV": -7.6, "upper_mark_eV": -7.0}, "Bi 6s": {"electrons_per_atom": 1.8, "centre_eV": -10.74, "lower_mark_eV": -11.4, "upper_mark_eV": -8.5}, "Bi 6p": {"electrons_per_atom": 4.6, "centre_eV": -1.99, "lower_mark_eV": -4.3, "upper_mark_eV": -0.9}, "O 2p": {"electrons_per_atom": 5.3, "centre_eV": -3.5, "lower_mark_eV": -6.5, "upper_mark_eV": -2.0}}, "shares_within_0.3_eV_of_the_valence_band_top_percent": {"Bi 6p": 83, "O 2p": 5, "Ba 5d": 4, "Zn 3d": 2, "the rest": 6}, "shares_within_0.3_eV_of_the_conduction_band_bottom_percent": {"Bi 6s": 22, "Ba 5d": 12, "Bi 6p": 11, "O 2p": 1, "the rest": 53}, "shares_of_the_highest_filled_state_percent": {"Bi 6p": 86, "O 2p": 6, "Zn 3d": 2, "Ba 5d": 1, "the rest": 5}, "shares_of_the_lowest_empty_state_percent": {"Bi 6s": 29, "Ba 5d": 8, "Bi 6p": 3, "the rest": 60}}, "ground_state": {"method": "r²SCAN+rVV10", "program": "our DFT code", "energy_above_hull_meV_per_atom": 0, "magnetic_order": "none"}, "notes_on_the_results": {"notes": ["The highest energy at which Ba 5p holds most of the states is −12.57 eV, and the next band begins 1.20 eV above that.", "At the conduction-band bottom the band is so light that few k-points lie near it, so the shares within 0.3 eV of it may be off by 10 points.", "The rest of the states lies in shells that aren't named, such as most elements' outer s, or in no orbital, as between the atoms. At the conduction-band bottom it is so large that the named shells are a poor description. Most metals' empty p shells aren't projected on, so their neighbours' counts and shares take in part of that weight."]}, "run_times": {"this_property": ["Our DFT code, r²SCAN+rVV10 single point with density of states, 2 runs (14 atoms, 243 k-points, 588-point k-mesh for the density of states): 22 to 24 s each on 16 vCPUs (AMD EPYC).", "Of these, the runs added for the analysis of the shells (methods run: r²SCAN+rVV10) used 6.4 vCPU-minutes.", "Of these, the runs added for the analysis of the band edges (methods run: r²SCAN+rVV10) used 5.9 vCPU-minutes.", "A calculation may also rest on runs that weren't added for it."]}}